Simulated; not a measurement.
{"formula": "LaBi2TaO7", "space_group": "Imma", "property": "spin–orbit splittings at the band edges", "method": {"name": "r²SCAN with spin–orbit coupling", "program": "dft", "known_error": "In our tests on 11 semiconductors with no atom heavier than tellurium, r²SCAN's split-off energies were typically 5% under the measured ones (in Carrier and Wei, arXiv:cond-mat/0403409), while its gaps are usually too narrow, and its spin splittings have had only one test against measurement (Sakano et al., arXiv:1205.3005)."}, "notes": ["The bands, and so the gap, were made self-consistent with spin–orbit coupling, with no atom moved.", "The crystal has an inversion, which with time reversal keeps every level twofold, so no band's spins are split.", "Coordinates of k are in the reciprocal axes of the conventional cell.", "The remaining notes are on the crystal's structure and ground state.", "With spin–orbit coupling a gap in r²SCAN is usually too narrow, so it needn't be nearer the real one than the gap without."], "structure": {"cell": {"a": 7.674, "b": 7.787, "c": 11.022}, "sites": [["La", "4c", 0.25, 0.25, 0.25], ["Bi", "4a", 0, 0, 0], ["Bi", "4d", 0.25, 0.25, 0.75], ["Ta", "4b", 0, 0, 0.5], ["O", "4e", 0, 0.25, 0.1284], ["O", "4e", 0, 0.25, 0.4725], ["O", "4e", 0, 0.25, 0.869], ["O", "16j", 0.1905, 0.0115, 0.6233]], "relaxed_in": "r²SCAN", "starting_structure": "a calculated one from the Materials Project"}, "values": {"r²SCAN_gap_without_the_coupling_eV": 2.17, "r²SCAN_gap_with_the_coupling_eV": 1.51, "valence_top_at": "Γ", "conduction_bottom_at": "zone-boundary point k = (0.5, 0, 0.5)", "valence_spin_splitting_meV": 0, "valence_spin_splitting_coefficient_α_eV_Å": 0, "conduction_spin_splitting_meV": 0, "conduction_spin_splitting_coefficient_α_eV_Å": 0}, "ground_state": {"method": "r²SCAN", "program": "dft", "energy_above_hull_meV_per_atom": 80, "magnetic_order": "none"}, "notes_on_the_results": {"notes": ["Without the coupling, neither edge is a threefold level that lies clear of the other bands, so no split-off energy is given.", "The remaining notes are on the crystal's structure and ground state.", "Without spin–orbit coupling, a wide gap in r²SCAN of an oxide of Bi is typically within about 10% of the measured edge of absorption."]}, "run_times": {"this_property": ["r²SCAN+SOC single point with band energies (22 atoms, 3×3×3 k-mesh, with a search for the band edges over many further k-points): 16 s on 16 vCPUs (AMD EPYC)."]}}